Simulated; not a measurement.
{"formula": "Gd4Ga2O9", "space_group": "P2_1/c", "property": "refractive index and optical absorption", "method": {"name": "r²SCAN by independent particles, moved to HSE06's gap, without excitons, local fields, phonons or spin–orbit coupling", "program": "dft", "known_error": "We have no test on magnets, and in our tests on 54 other crystals with direct gaps over 1.2 eV, it missed the refractive index measured below the gap by 3% on average."}, "notes": ["In a magnet one shift for all transitions is crude, and those within an ion's own shell, which colour many such crystals, are missing. r²SCAN misplaces the f levels of Gd, so the transitions from or to them are unreliable.", "The remaining notes are on the crystal's structure and ground state.", "The gap in r²SCAN is typically 20 to 30% too narrow, by our tests.", "r²SCAN can choose the wrong magnetic order, or give one to a crystal that really has none."], "caution": "The crystal's structure or ground state is in some doubt; see the notes after the results.", "values": {"refractive_index_at_long_wavelengths": 1.9, "electronic_permittivity": 3.62, "refractive_index_at_589_nm": 1.93, "refractive_index_at_589_nm_by_polarisation": {"at 35° from a": 1.92, "at 53° from c": 1.93, "along b": 1.94}, "birefringence_at_long_wavelengths": 0.023, "birefringence_at_589_nm": 0.025, "abbe_number": 42, "onset_of_direct_absorption_at_1_per_μm_eV": 5.33, "onset_above_band_gap_eV": 0.11, "onset_of_direct_absorption_at_10_per_μm_eV": 6.11, "direct_absorption_at_589_nm_per_μm": 0, "efficiency_of_an_ideal_solar_cell_0.5_μm_thick_by_direct_absorption_percent": 0.0}, "structure": {"cell": {"a": 7.505, "b": 10.684, "c": 11.408, "beta": 108.21}, "sites": [["Gd", "4e", 0.0839, 0.1156, 0.4093], ["Gd", "4e", 0.235, 0.6141, 0.7175], ["Gd", "4e", 0.2756, 0.0953, 0.8021], ["Gd", "4e", 0.4083, 0.631, 0.0593], ["Ga", "4e", 0.0851, 0.6777, 0.3877], ["Ga", "4e", 0.4488, 0.1725, 0.122], ["O", "4e", 0.0226, 0.5221, 0.3224], ["O", "4e", 0.0342, 0.2285, 0.7487], ["O", "4e", 0.1153, 0.7378, 0.5422], ["O", "4e", 0.189, 0.0044, 0.6048], ["O", "4e", 0.317, 0.2365, 0.9726], ["O", "4e", 0.32, 0.7314, 0.3848], ["O", "4e", 0.335, 0.0016, 0.3923], ["O", "4e", 0.4326, 0.0052, 0.142], ["O", "4e", 0.4773, 0.2417, 0.7675]], "relaxed_in": "r²SCAN", "starting_structure": "a calculated one from the Materials Project"}, "ground_state": {"method": "r²SCAN", "program": "dft", "energy_above_hull_meV_per_atom": 27, "magnetic_order": "antiferromagnetic", "kind_of_order_is_decided_in_this_method": false}, "notes_on_the_results": {"notes": ["Every transition is moved up by 1.10 eV, which makes the least direct gap 5.23 eV, as in HSE06. That is also its band gap.", "The transition across r²SCAN's least direct gap, at Γ, is allowed: its Kane energy 2|p|²/m is 1.35 eV, as a mean over polarisations. Another strong transition lies only 0.15 eV higher, and isn't counted.", "Some polarisation reaches 1 per μm at 5.24 eV, and at 5.39 eV all of them do, a spread of 0.15 eV. The first polarisation lies nearly perpendicular to the bc plane and the last at 7° from c, 90° apart.", "Up to 12 eV, the mean ε₂, smoothed by 0.1 eV, has a peak of 4.5 at 10.3 eV.", "The onsets share the error of HSE06's gap. In our tests on crystals other than halides to which it gave 4 to 6 eV, HSE06 missed 14 measured band gaps by 0.4 eV on average, nearly always too narrow, and 28 edges of absorption by as much, either way.", "The remaining notes are on the crystal's structure and ground state.", "The magnetic order is undecided, since the lowest states are too close to rank with confidence."]}, "run_times": {"this_property": ["HSE06 single point with band energies (60 atoms, 6 k-points, bands at 1 k-point, spin-polarised): 6.4 min on 32 vCPUs (Intel Xeon).", "r²SCAN single point with independent-particle optics (60 atoms, 48 k-points, 24-point k-mesh for the optics, 679 bands, k·p interpolation between the k-points, spin-polarised): 9.6 min on 16 vCPUs (AMD EPYC).", "r²SCAN single point with independent-particle optics (60 atoms, 48 k-points, 1 k-point for the optics, 296 empty bands, spin-polarised): 16 min on 16 vCPUs (AMD EPYC).", "Together these used 10 vCPU-hours."]}}